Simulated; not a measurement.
{"formula": "Rh3PtGa2", "space_group": "Pmc2_1", "property": "Bader charges", "method": {"name": "r²SCAN, with Bader's analysis of the density", "program": "our DFT code", "known_error": "In our tests on over 100 crystals, our DFT code's and VASP's mean charges of an element differed by 0.01 e in the median, and by about 0.3 e at most, in perchlorates, where our DFT code's match a calculation with all the electrons."}, "notes": ["Sites are numbered by element in the order of the structure's list, and are given only where an element's atoms differ by 0.05 e or more.", "A Bader charge is not an oxidation state: in a salt it's usually smaller, and in an alloy it also counts how the atoms share the space.", "Our own script averages the atoms' charges, and gives any maximum of the density on a bond between two like atoms of a non-metal or metalloid to those atoms.", "Electrons between the atoms, as in an electride, count as an atom's unless the density has a maximum there.", "The values leave out spin–orbit coupling."], "structure": {"cell": {"a": 4.098, "b": 7.716, "c": 5.316}, "sites": [["Rh", "2a", 0, 0.0289, 0], ["Rh", "2a", 0, 0.3186, 0.3642], ["Rh", "2b", 0.5, 0.1807, 0.705], ["Pt", "2b", 0.5, 0.4687, 0.0712], ["Ga", "2a", 0, 0.344, 0.844], ["Ga", "2b", 0.5, 0.1451, 0.2299]], "relaxed_in": "r²SCAN", "starting_structure": "a calculated one from the Alexandria database"}, "values": {"mean_charges_e": {"Rh": -0.31, "Pt": -0.55, "Ga": 0.74}, "charges_of_unlike_sites_e": {"Rh1": -0.29, "Rh2": -0.29, "Rh3": -0.35, "Ga1": 0.77, "Ga2": 0.71}, "mean_basin_volumes_Å3": {"Rh": 15.4, "Pt": 17.1, "Ga": 10.4}}, "ground_state": {"method": "r²SCAN", "program": "our DFT code", "energy_above_hull_meV_per_atom": 0, "magnetic_order": "none"}, "run_times": {"this_property": ["Our DFT code, r²SCAN single point with Bader charges (12 atoms, 504 k-points): 68 s on 4 vCPUs (AMD EPYC)."]}}